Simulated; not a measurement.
{"formula": "BiInO3", "space_group": "R3c", "property": "large polarons", "method": {"name": "r²SCAN, by Fröhlich's model and Feynman's solution of it, from the band masses, the Born charges and the vibrations at Γ", "program": "dft", "known_error": "In our tests on six simple semiconductors and halides, the electrons' coupling lay within 20% of the value that follows from measurements in five (listed by Devreese, arXiv:cond-mat/0004497) and was half of it in CuCl (whose measured phonon we took from memory), and holes, edges of d or f bands and compounds of Pb, Bi or Po weren't tested."}, "notes": ["Spin–orbit coupling is left out. Where an edge is made of the levels of Bi or In, other than s levels, it can change that carrier's mass severalfold, and the other values change with the mass.", "Masses are in electron masses, at the polar phonons' energy from each band edge, and α is the Fröhlich coupling. The model leaves out short-range forces, which can trap a carrier whatever its α.", "Here k is in the reciprocal vectors of the cell that is given.", "The remaining notes are on the crystal's structure and ground state.", "With spin–orbit coupling a gap in r²SCAN is usually too narrow, so it needn't be nearer the real one than the gap without."], "structure": {"cell": {"a": 5.862, "c": 14.612}, "sites": [["Bi", "6a", 0, 0, 0], ["In", "6a", 0, 0, 0.2165], ["O", "18b", 0.0931, 0.3679, 0.2753]], "relaxed_in": "r²SCAN", "starting_structure": "a calculated one from the Alexandria database"}, "values": {"electron_frohlich_coupling": 2.68, "electron_polaron_binding_meV": 154, "electron_polaron_mass_m_e": 2.0, "hole_frohlich_coupling": 4.84, "hole_polaron_binding_meV": 288, "hole_polaron_mass_m_e": null, "mean_longitudinal_polar_phonon_meV": 55}, "ground_state": {"method": "r²SCAN", "program": "dft", "energy_above_hull_meV_per_atom": 31, "magnetic_order": "none"}, "notes_on_the_results": {"notes": ["ε∞ is 5.33 and ε₀ is 31.4, and 1/ε∞ − 1/ε₀, as a mean over directions, is 0.155. The longitudinal polar modes that screen most lie between 44 and 72 meV.", "Electrons, at the zone-boundary point k = (0, 0.5, 1): the conductivity mass is 1.1, and α uses ⟨√m⟩² = 1.2. Summed over the polar modes, α is 2.68, and with a mean phonon of 55 meV the length √(ħ/2mω) is 7.7 Å. The polaron is bound by 154 meV, and its mass is 2.0.", "Holes, at a point near k = (0.1, 0.14, 1.38): the conductivity mass is 3.1, and α uses ⟨√m⟩² = 3.8, over 2 bands. Summed over the polar modes, α is 4.84, and with a mean phonon of 55 meV the length √(ħ/2mω) is 4.3 Å. The polaron is bound by 288 meV, and its mass is 27. With the band's anisotropy, the coupling is taken to add to the polaron's mass as α = 6.35 would in a round band. The bands' mixing, which is left out, would make the polaron heavier. By direction and band, the masses run from about 0.92 to 8.5 or more, so one mass stands for them only roughly. The polaron's mass counts as no value, since at so strong a coupling it rises steeply with any error in α, and the carrier may trap itself.", "The remaining notes are on the crystal's structure and ground state.", "Without spin–orbit coupling, a wide gap in r²SCAN of an oxide of Bi is typically within about 10% of the measured edge of absorption."]}, "run_times": {"this_property": ["r²SCAN DFPT Γ-point phonons, permittivity and Born charges with their ground state (10 atoms, 4×4×4 k-mesh, further k-points of its own for the field's response): 20 s on 16 vCPUs (AMD EPYC).", "r²SCAN single point with band energies, 2 runs (10 atoms, 4×4×4 k-mesh): 6 s (bands at 1 k-point) and 22 s (bands at 98 k-points) on 4 vCPUs (AMD EPYC).", "r²SCAN single point with band energies (10 atoms, 4×4×4 k-mesh, bands at 393 k-points): 14 s on 16 vCPUs (AMD EPYC).", "Together these used 11 vCPU-minutes."]}}